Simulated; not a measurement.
{"material": "amorphous Fe₄₅B₂₆Co₁₈Nb₁₁", "nominal_atomic_percent": {"B": 26.0, "Co": 18.0, "Fe": 45.0, "Nb": 11.0}, "how_its_cells_were_made": "The learned potential PET-OMat-S 1.0 cooled 4 melts of about 100 atoms (starting temperature 2900 to 3400 K) at 81 to 94 K/ps, with its pressure corrected to DFT's, to 45% of their starting temperature, and then to 300 K in a few ps. VASP, in r²SCAN at one k-point, with collinear spin from a ferromagnetic start, then relaxed each glass's atoms and volume at 0 K. So fast a quench leaves more disorder than a real glass has, and the composition may really crystallise or unmix.", "cell": "Number 4 of 4. One cell's values scatter about the glass's.", "atoms_in_the_cell": {"B": 27, "Co": 18, "Fe": 46, "Nb": 11}, "structure": {"method": "A learned potential's quench, relaxed in r²SCAN by VASP.", "cubic_cell_side_angstrom": 10.257, "positions_angstrom": {"B": [[5.81, 5.01, 8.24], [9.3, 4.5, 7.77], [7.23, 0.4, 4.28], [1.08, 9.9, 3.56], [0.04, 3.41, 2.71], [6.43, 5.48, 1.94], [7.44, 2.34, 1.44], [6.88, 3.73, 4.82], [1.81, 6.52, 7.89], [6.21, 9.47, 5.52], [4.44, 0.35, 9.68], [9.79, 3.39, 6.49], [3.63, 5.95, 3.3], [3.14, 3.55, 7.72], [5.24, 8.33, 4.46], [3.73, 7.36, 1.29], [9.5, 4.21, 9.53], [8.53, 7.36, 6.47], [0.2, 1.3, 10.04], [6.93, 8.57, 1.37], [5.58, 6.64, 7.52], [8.23, 9.6, 8.72], [5.24, 3.11, 5.11], [2.39, 2.36, 4.71], [0.88, 7.21, 4.42], [5.51, 1.68, 9.03], [8.7, 8.94, 1.72]], "Co": [[2.62, 0.18, 4.94], [0.73, 3.75, 4.88], [0.81, 1.59, 3.83], [9.63, 2.53, 8.43], [5.78, 3.66, 1.42], [10.23, 7.16, 0.75], [9.18, 10.09, 3.9], [7.24, 5.69, 3.94], [3.49, 1.76, 8.53], [5.95, 4.96, 6.15], [9.34, 8.16, 8.0], [10.03, 9.38, 10.2], [5.13, 4.54, 3.65], [6.38, 9.61, 9.75], [2.13, 0.34, 9.97], [4.04, 1.6, 5.97], [1.29, 2.21, 1.44], [5.84, 1.44, 0.68]], "Fe": [[10.08, 0.21, 8.12], [4.19, 5.27, 1.47], [0.23, 6.57, 6.36], [3.75, 5.62, 7.55], [3.65, 2.05, 0.87], [2.03, 8.61, 0.98], [4.41, 3.94, 9.55], [2.58, 0.44, 2.39], [7.42, 1.12, 7.94], [8.11, 4.17, 2.31], [1.34, 4.64, 7.23], [8.3, 0.86, 10.19], [5.2, 0.2, 7.52], [7.43, 0.38, 2.17], [10.23, 6.0, 8.94], [7.12, 8.68, 3.55], [7.75, 6.02, 7.95], [8.14, 7.88, 9.97], [8.61, 5.2, 5.69], [4.55, 8.44, 6.39], [5.3, 3.04, 7.42], [0.26, 4.83, 1.11], [6.71, 7.28, 5.64], [1.84, 6.44, 2.27], [9.34, 2.81, 0.77], [10.04, 5.49, 3.51], [3.99, 2.13, 3.42], [4.48, 6.42, 5.13], [1.27, 8.31, 8.68], [9.01, 7.51, 4.52], [3.38, 3.9, 5.63], [2.17, 5.74, 4.81], [6.5, 1.55, 5.72], [5.01, 0.07, 3.98], [9.31, 1.32, 6.16], [6.7, 8.39, 7.76], [10.12, 0.42, 1.83], [2.68, 9.98, 7.45], [2.39, 7.63, 6.33], [6.31, 2.24, 3.31], [5.42, 7.1, 2.77], [8.23, 5.47, 0.35], [7.74, 3.31, 6.83], [8.07, 6.92, 2.13], [8.15, 9.52, 6.1], [0.18, 8.27, 2.78]], "Nb": [[2.36, 3.98, 2.82], [1.52, 1.99, 6.79], [0.55, 9.27, 5.74], [2.44, 5.98, 10.01], [7.18, 3.38, 9.43], [2.98, 8.27, 3.67], [1.6, 3.26, 9.58], [4.75, 9.44, 1.47], [3.94, 8.32, 9.02], [5.79, 6.56, 10.09], [8.7, 2.53, 4.16]]}}, "density": {"method": "The volume that VASP's r²SCAN gave after the learned potential's quench.", "known_error": "Against 31 measured amorphous metals it was 3% high on average, and its root-mean-square error in a change was 9%.", "g_per_cm3": 7.61}}